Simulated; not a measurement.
{"formula": "RhPt", "space_group": "C2/m", "property": "Bader charges", "method": {"name": "r²SCAN, with Bader's analysis of the density", "program": "our DFT code", "known_error": "In our tests on over 100 crystals, our DFT code's and VASP's mean charges of an element differed by 0.01 e in the median, and by about 0.3 e at most, in perchlorates, where our DFT code's match a calculation with all the electrons."}, "notes": ["A Bader charge is not an oxidation state: in a salt it's usually smaller, and in an alloy it also counts how the atoms share the space.", "Our own script averages the atoms' charges, and gives any maximum of the density on a bond between two like atoms of a non-metal or metalloid to those atoms.", "Electrons between the atoms, as in an electride, count as an atom's unless the density has a maximum there.", "The values leave out spin–orbit coupling."], "values": {"mean_charges_e": {"Rh": 0.17, "Pt": -0.17}, "mean_basin_volumes_Å3": {"Rh": 13.5, "Pt": 15.5}}, "structure": {"cell": {"a": 9.078, "b": 2.736, "c": 4.744, "beta": 100.07}, "sites": [["Rh", "4i", 0.1278, 0, 0.3791], ["Pt", "4i", 0.3772, 0, 0.1288]], "relaxed_in": "r²SCAN", "starting_structure": "a calculated one from the Alexandria database"}, "ground_state": {"method": "r²SCAN", "program": "our DFT code", "energy_above_hull_meV_per_atom": 8, "magnetic_order": "none"}, "notes_on_the_results": {"notes": ["The remaining notes are on the crystal's structure and ground state.", "The crystal lies 8 meV per atom above another structure of this formula, one from Alexandria in space group I4_1/amd."]}, "run_times": {"this_property": ["Our DFT code, r²SCAN single point with Bader charges (4 atoms, 3,456 k-points): 11 s on 16 vCPUs (Intel Xeon)."]}}